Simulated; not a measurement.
{"formula": "Sr3Y2UN6", "space_group": "C2/m", "property": "orbital make-up of the electronic states", "method": {"name": "r²SCAN, with Löwdin's projections of the states", "program": "our DFT code", "known_error": "In our tests on 61 crystals, our DFT code and VASP agreed within 0.05 eV on a centre and 1 point on a share nine times in ten, but another choice of orbitals often changes a share by 10 to 60% of itself, and typically moves a centre by 0.1 eV, or by 0.3 for an early metal's d and 0.7 for a metal's p."}, "notes": ["Our DFT code projects the states on free atoms' orbitals, made orthogonal by Löwdin's method, and our own script averages over energy, so counts and shares are approximate.", "A shell's centre is the mean energy of the middle 80% of its filled states, over all its element's atoms, and its marks are the means around their 10% and 90% points. Its count includes its share of the bonds, so a formally empty shell has one too.", "What a shell has below the lowest energy that is counted, as in the 2s bands of N, O and F, is left out, so its count can be short.", "Energies are from the valence-band top, and states are counted down to −12 eV. A shell may have gaps between its marks, so its centre is a mean and needn't be a level. Weight in a distant band can pull a mark far out, and the centre too.", "In reality the 5f states of U are much changed by spin–orbit coupling and by correlation, which are left out, so their figures are only a rough guide.", "The shares of the highest filled and the lowest empty state are means over any states that are degenerate with them. Those within 0.3 eV can differ, since a flatter band nearby can outweigh that state.", "The rest of the states lies in shells that aren't named, such as most elements' outer s, or in no orbital, as between the atoms. Most metals' empty p shells aren't projected on, so their neighbours' counts and shares take in part of that weight.", "The empty d shell of Sr is projected on for the shares, and not for the counts.", "The d shells of Sr, Y and U are wide enough to take in part of the neighbours' states, so their weight in the filled states can be too high.", "The remaining notes are on the crystal's structure and ground state.", "In our tests against measurement, r²SCAN bound U₂N₃ too strongly, by 0.12 to 0.15 eV per atom, though it had UN's formation energy right.", "The gap in r²SCAN is typically 20 to 30% too narrow, by our tests.", "With spin–orbit coupling a gap in r²SCAN is usually too narrow, so it needn't be nearer the real one than the gap without."], "values": {"filled_shells": {"Y 4d": {"electrons_per_atom": 1.5, "centre_eV": -1.54, "lower_mark_eV": -6.5, "upper_mark_eV": -0.4}, "U 6d": {"electrons_per_atom": 2.0, "centre_eV": -2.14, "lower_mark_eV": -2.9, "upper_mark_eV": -1.3}, "U 5f": {"electrons_per_atom": 2.6, "centre_eV": -0.91, "lower_mark_eV": -2.9, "upper_mark_eV": -0.2}, "N 2p": {"electrons_per_atom": 4.2, "centre_eV": -1.22, "lower_mark_eV": -2.4, "upper_mark_eV": -0.2}}, "shares_within_0.3_eV_of_the_valence_band_top_percent": {"N 2p": 72, "Sr 4d": 9, "U 5f": 8, "Y 4d": 4, "the rest": 7}, "shares_within_0.3_eV_of_the_conduction_band_bottom_percent": {"U 5f": 78, "Sr 4d": 11, "Y 4d": 7, "N 2p": 1, "U 6d": 1, "the rest": 1}, "shares_of_the_highest_filled_state_percent": {"N 2p": 76, "Sr 4d": 15, "U 5f": 1, "the rest": 8}, "shares_of_the_lowest_empty_state_percent": {"U 5f": 68, "Sr 4d": 18, "Y 4d": 11, "U 6d": 1, "N 2p": 1, "the rest": 1}}, "structure": {"cell": {"a": 6.121, "b": 10.597, "c": 6.323, "beta": 108.84}, "sites": [["Sr", "2a", 0, 0, 0], ["Sr", "4g", 0, 0.3318, 0], ["Y", "4h", 0, 0.1665, 0.5], ["U", "2d", 0, 0.5, 0.5], ["N", "4i", 0.2612, 0, 0.7046], ["N", "8j", 0.2224, 0.346, 0.7055]], "relaxed_in": "r²SCAN", "starting_structure": "a calculated one from the Alexandria database"}, "ground_state": {"method": "r²SCAN", "program": "our DFT code", "energy_above_hull_meV_per_atom": 0, "magnetic_order": "none"}, "run_times": {"this_property": ["Our DFT code, r²SCAN single point with density of states, 2 runs (12 atoms, 5×5×5 k-mesh, 1,210-point k-mesh for the density of states): 21 to 39 s each on 16 vCPUs.", "Of these, the runs added for the analysis of the shells (methods run: r²SCAN) used 10 vCPU-minutes.", "Of these, the runs added for the analysis of the band edges (methods run: r²SCAN) used 5.6 vCPU-minutes.", "A calculation may also rest on runs that weren't added for it."]}}